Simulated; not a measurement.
{"formula": "La4RhIrAu2", "space_group": "P2/m", "property": "relaxed structure and formation energy", "method": {"name": "r²SCAN", "program": "our DFT code", "known_error": "On alloys and other crystals with few anions or none in our tests, it missed measured formation enthalpies by 0.05 eV per atom and volumes by 1.5% on average. Its competing phases and elements may have used any of our builds. Put on one zero, their energies agreed within 0.13 meV per atom in nine of ten, but about one magnetic run in fifty ended in another state."}, "notes": ["A learned potential took the relaxation's first steps, and DFT finished it. No distortion of lower symmetry was looked for, except any that an order of spins or orbitals brings, so the crystal may be unstable against one.", "The values with spin–orbit coupling rest on a further run, with no atom moved. All the others leave it out. In our tests on six compounds, our DFT code and VASP differed by 0.01 eV per atom on average in the coupling's effect on the formation energy.", "The hull is built from a list of measured and predicted phases of these elements, in the same method. Most of those were relaxed by a learned potential and then loosely by DFT, which in a few left the potential's cell as it was.", "In our tests the cohesive energies of 22 transition metals missed by 0.4 eV per atom on average, and a compound carries its elements' errors in proportion.", "The states at the Fermi level are averaged over about 0.1 eV.", "A label such as La1 counts that element's sites, in the structure's order.", "The formation energy is relative to double hcp La, fcc Rh, fcc Ir and fcc Au.", "Our list of phases has no other structure of this formula, so none was compared."], "values": {"formation_energy_eV_per_atom": -0.838, "energy_above_hull_meV_per_atom": 38, "cohesive_energy_eV_per_atom": 5.23, "band_gap_eV": 0.0, "states_at_fermi_level_per_eV_per_atom": 0.46, "unenhanced_sommerfeld_coefficient_mJ_per_K2_per_mol_of_atoms": 1.09, "density_g_per_cm3": 9.28, "volume_Å3_per_atom": 27.84, "magnetic_order": "none", "formation_energy_with_spin_orbit_eV_per_atom": -0.819, "band_gap_with_spin_orbit_eV": 0.0, "states_at_fermi_level_with_spin_orbit_per_eV_per_atom": 0.44, "dimensions_of_bonding": 3, "is_polar": false, "nearest_neighbours_Å": {"La–Ir": 2.9, "La–Rh": 2.91, "La–Au": 3.17}, "neighbours": {"La1": "2 Ir at 2.90 Å, 1 Rh at 2.91 Å and 3 Au at 3.17 Å", "La2": "1 Ir at 2.90 Å, 2 Rh at 2.91 Å and 3 Au (2 at 3.17 and 1 at 3.18 Å)", "Rh": "6 La at 2.91 Å [octahedron, angles 87 to 93°]", "Ir": "6 La at 2.90 Å [octahedron, angles 86 to 94°]", "Au1": "6 La (4 at 3.17 and 2 at 3.18 Å) [octahedron, angles 83 to 97°]", "Au2": "6 La at 3.17 Å [octahedron, angles 83 to 97°]"}, "shortest_distances_of_other_pairs_Å": {"La–La": 3.97}, "lowest_mixture_of_other_formulas": [{"formula": "La2IrAu", "space_group": "C2/m", "share_of_atoms": 0.5, "formation_energy_eV_per_atom": -0.896, "structure_is_from": "our own calculations"}, {"formula": "LaAu", "space_group": "Cmcm", "share_of_atoms": 0.25, "formation_energy_eV_per_atom": -0.9, "structure_is_from": "the Materials Project"}, {"formula": "LaRh", "space_group": "P6_3/mmc", "share_of_atoms": 0.25, "formation_energy_eV_per_atom": -0.812, "structure_is_from": "Alexandria"}], "energy_above_that_mixture_meV_per_atom": 38}, "structure": {"cell": {"a": 7.302, "b": 4.227, "c": 7.62, "beta": 108.76}, "sites": [["La", "2m", 0.2614, 0, 0.7814], ["La", "2n", 0.2412, 0.5, 0.219], ["Rh", "1a", 0, 0, 0], ["Ir", "1e", 0.5, 0.5, 0], ["Au", "1f", 0, 0.5, 0.5], ["Au", "1g", 0.5, 0, 0.5]], "relaxed_in": "r²SCAN", "before_relaxation": {"source": "a calculated one from the Alexandria database", "space_group": "P2/m", "cell": {"a": 7.356, "b": 4.22, "c": 7.659, "beta": 108.63}, "sites": [["La", "2m", 0.2624, 0, 0.7817], ["La", "2n", 0.2408, 0.5, 0.2188], ["Rh", "1a", 0, 0, 0], ["Ir", "1e", 0.5, 0.5, 0], ["Au", "1f", 0, 0.5, 0.5], ["Au", "1g", 0.5, 0, 0.5]]}}, "notes_on_the_results": {"notes": ["No lower state came from starting with parallel spins."]}, "run_times": {"relaxation_and_ground_state": ["The learned potential PET-MAD, first guess at the structure, which DFT may not use (8 atoms): 12 s on 4 vCPUs (AMD EPYC).", "Our DFT code, r²SCAN single point, 4 runs (8 atoms): from 14 s (144 k-points, light settings) to 24 s (144 k-points, spin-polarised, light settings) on 4 vCPUs (AMD EPYC), summing to 73 s.", "Our DFT code, r²SCAN single point (8 atoms, 384 k-points): 14 s on 16 vCPUs (AMD EPYC).", "Our DFT code, r²SCAN relaxation (8 atoms, 168 k-points, 4 steps): 14 s on 16 vCPUs (AMD EPYC).", "Our DFT code, r²SCAN single point with band energies (8 atoms, 200 k-points, bands at 311 k-points): 19 s on 16 vCPUs (AMD EPYC).", "Our DFT code, r²SCAN single point with density of states (8 atoms, 96 k-points, 768-point k-mesh for the density of states): 13 s on 16 vCPUs (AMD EPYC).", "Our DFT code, r²SCAN+SOC single point with density of states (8 atoms, 96 k-points, 768-point k-mesh for the density of states): 48 s on 16 vCPUs (AMD EPYC).", "Together these used 34 vCPU-minutes."]}}